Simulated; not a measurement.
{"material": "amorphous In₅₆Sn₂₅Zn₁₄Ga₅ oxide", "family": "amorphous oxide semiconductors", "design": {"base": "In", "second": "Sn", "second_percent": 25, "third": "Zn", "third_percent": 14, "fourth": "Ga", "fourth_percent": 5}, "nominal_atomic_percent": {"Ga": 1.96, "In": 21.92, "O": 60.86, "Sn": 9.78, "Zn": 5.48}, "method": "One cell of this glass, which learned potentials quenched from the melt and DFT then relaxed. One cell's values scatter about the glass's. Springs kept the hot anions from pairing. So fast a quench leaves more disorder than a real glass has, and the composition may really crystallise or unmix. VASP then calculated the cells in r²SCAN+rVV10 at one k-point, without spin. A cell counts as relaxed if no force is over 0.15 eV/Å. A learned potential proposes how the ions follow a strain or a field, and directions in which it slides are pinned. That can leave one cell's modulus a fifth too high. The moduli are Voigt's averages, an upper bound. Neighbours are counted within 1.32 times the cation's usual distance to its three nearest anions, and their means are over the cations. The mean bond length averages each kind of bond's median. The formation energy is from the elements' crystals and molecules, whose runs had their own cutoff and k-meshes, with no correction. The electrons' responses are plain r²SCAN's. The spectrum is of independent electrons on a finer mesh, with the empty bands raised by HSE06's shift. Tauc's line is fitted where α is 30,000 to 200,000 per cm, and no gap is given where it ends well below the cells' lowest transitions. The index is at 633 nm, from ε∞ in a finite field, with that spectrum's dispersion.", "check_against_measurements": {"summary": "Against measurements on dense films and bulk glasses of oxides and oxynitrides, this method's mean error, and its root-mean-square error in a change, were: density 1% low and 5% (45 cases); Young's modulus 18% low and 21% (29 cases); index 1% high and 3% (34 cases); dielectric constant κ 3% low and 37% (76 cases); Tauc gap 13% low and 23% (31 cases, and 1 with no value). Over amorphous materials of all sorts, they were 1% high and 2% for 50 bond lengths, and 1% high and 13% for 53 coordination numbers. No formation energy or thermal conductivity was compared.", "properties": {"density": {"bar": "met", "least_change_taken_as_resolved": "12%"}, "Young's modulus": {"bar": "missed, with an error in a change of 21% (23% among films), against a bar of 11% and 64% for predicting no change", "least_change_taken_as_resolved": "26%"}, "refractive index": {"bar": "missed, with an error in a change of 4.1% among films, against a bar of 3.5% and 19% for predicting no change", "least_change_taken_as_resolved": "7%"}, "dielectric constant κ": {"bar": "missed, with an error in a change of 37% (45% among films), against a bar of 15% and 90% for predicting no change", "least_change_taken_as_resolved": "57%"}, "mean bond length": {"bar": "missed, with an error in a change of 2.7% among films, against a bar of 2% and 22% for predicting no change", "least_change_taken_as_resolved": "4%"}, "mean coordination number": {"bar": "missed, with an error in a change of 13% (15% among films), against a bar of 10% and 69% for predicting no change", "least_change_taken_as_resolved": "17%"}}}, "atoms_in_the_cell": {"Ga": 2, "In": 22, "O": 62, "Sn": 10, "Zn": 6}, "density_g_per_cm3": 6.511, "youngs_modulus_gpa": 113.356, "mean_coordination": 5.425, "mean_bond_length_angstrom": 2.096, "formation_energy_ev_per_atom": -1.765, "bulk_modulus_gpa": 116.805, "shear_modulus_gpa": 42.352, "failures": [], "structure_from_the_learned_potential": {"cubic_cell_side_angstrom": 11.034, "positions_angstrom": {"Ga": [[4.839, 2.48, 5.012], [1.806, 6.811, 7.967]], "In": [[4.405, 6.475, 5.557], [1.593, 6.885, 2.868], [5.928, 0.387, 9.415], [1.557, 8.849, 5.373], [6.501, 8.382, 0.484], [4.009, 9.065, 2.97], [1.197, 0.098, 1.045], [10.008, 5.027, 8.251], [6.9, 5.17, 10.422], [2.508, 0.848, 4.218], [10.951, 1.531, 6.586], [9.409, 7.501, 5.211], [3.722, 3.421, 10.542], [10.803, 2.411, 10.385], [4.848, 0.944, 1.507], [1.075, 5.918, 10.673], [5.596, 3.947, 7.686], [8.297, 0.133, 0.581], [3.72, 4.331, 2.569], [4.72, 10.385, 6.325], [8.253, 10.1, 6.884], [2.436, 3.947, 6.979]], "O": [[5.908, 6.033, 7.182], [4.322, 1.316, 10.485], [10.852, 4.318, 0.13], [6.178, 1.972, 7.972], [7.305, 4.389, 3.301], [2.997, 7.824, 1.544], [6.712, 9.793, 8.376], [6.523, 2.068, 4.465], [4.894, 5.679, 3.662], [0.155, 9.705, 2.307], [7.982, 4.371, 8.793], [5.235, 10.82, 3.195], [9.894, 4.045, 3.077], [2.966, 10.977, 2.09], [1.854, 10.253, 10.155], [1.077, 0.69, 8.047], [10.31, 0.786, 0.462], [4.413, 4.011, 5.98], [6.676, 10.395, 5.514], [4.698, 8.308, 6.736], [9.766, 9.783, 8.501], [8.162, 4.142, 0.635], [0.655, 10.95, 5.193], [1.186, 8.423, 7.357], [0.721, 1.524, 3.084], [8.659, 9.0, 0.102], [10.236, 6.67, 9.596], [4.007, 10.597, 8.421], [7.48, 6.814, 4.761], [8.088, 7.885, 7.383], [9.653, 5.834, 6.414], [2.735, 5.969, 6.663], [1.789, 1.971, 10.748], [6.166, 10.439, 0.28], [8.537, 6.818, 2.054], [4.9, 8.041, 9.968], [3.718, 2.466, 3.513], [8.892, 1.23, 4.053], [5.988, 8.262, 2.544], [8.541, 10.147, 2.606], [8.932, 1.042, 6.912], [1.092, 5.09, 8.451], [0.23, 7.628, 4.294], [3.002, 7.557, 4.307], [3.217, 2.831, 8.525], [2.343, 7.226, 9.678], [10.206, 2.88, 8.434], [5.907, 6.179, 0.971], [7.057, 1.337, 1.876], [10.147, 3.155, 5.432], [7.274, 7.163, 9.763], [4.971, 3.197, 1.266], [3.923, 1.207, 5.925], [7.903, 1.281, 9.868], [9.416, 9.561, 5.195], [3.198, 9.991, 4.807], [1.773, 4.781, 3.335], [1.571, 2.686, 5.599], [7.563, 3.703, 6.391], [5.1, 4.655, 9.566], [2.891, 5.052, 0.59], [0.063, 6.684, 1.389]], "Sn": [[6.687, 6.373, 2.964], [6.045, 7.858, 8.167], [8.292, 3.154, 4.586], [9.624, 5.195, 1.501], [8.155, 2.387, 8.176], [2.709, 0.939, 9.167], [0.509, 3.347, 3.949], [8.991, 8.164, 9.276], [7.097, 0.194, 3.706], [10.243, 10.787, 3.732]], "Zn": [[4.024, 6.697, 0.285], [7.683, 5.694, 6.39], [0.615, 9.892, 8.554], [3.271, 9.017, 9.766], [9.716, 8.452, 1.735], [6.89, 3.23, 1.803]]}}, "structure_relaxed_by_dft": {"cubic_cell_side_angstrom": 11.012, "positions_angstrom": {"Ga": [[4.826, 2.476, 4.997], [1.809, 6.797, 7.953]], "In": [[4.403, 6.465, 5.546], [1.59, 6.875, 2.856], [5.909, 0.381, 9.398], [1.56, 8.824, 5.365], [6.495, 8.36, 0.495], [4.005, 9.046, 2.955], [1.195, 0.111, 1.05], [9.989, 5.013, 8.226], [6.871, 5.155, 10.41], [2.501, 0.846, 4.214], [10.926, 1.531, 6.571], [9.388, 7.49, 5.2], [3.699, 3.415, 10.527], [10.766, 2.407, 10.36], [4.834, 0.95, 1.512], [1.069, 5.914, 10.655], [5.57, 3.932, 7.675], [8.283, 0.128, 0.584], [3.718, 4.329, 2.561], [4.706, 10.362, 6.312], [8.242, 10.079, 6.87], [2.424, 3.94, 6.954]], "O": [[5.881, 6.017, 7.19], [4.309, 1.314, 10.466], [10.828, 4.312, 0.121], [6.156, 1.957, 7.957], [7.315, 4.386, 3.295], [2.997, 7.807, 1.529], [6.699, 9.772, 8.358], [6.516, 2.054, 4.467], [4.893, 5.657, 3.664], [0.176, 9.679, 2.308], [7.967, 4.361, 8.789], [5.219, 10.801, 3.202], [9.891, 4.049, 3.058], [2.964, 10.954, 2.083], [1.845, 10.24, 10.147], [1.08, 0.69, 8.021], [10.287, 0.788, 0.468], [4.398, 4.013, 5.961], [6.662, 10.365, 5.506], [4.684, 8.289, 6.726], [9.743, 9.772, 8.487], [8.153, 4.119, 0.62], [0.655, 10.926, 5.19], [1.191, 8.418, 7.35], [0.711, 1.515, 3.061], [8.653, 8.988, 0.1], [10.219, 6.654, 9.575], [3.991, 10.566, 8.407], [7.451, 6.817, 4.764], [8.075, 7.861, 7.365], [9.642, 5.814, 6.385], [2.718, 5.964, 6.625], [1.778, 1.977, 10.73], [6.148, 10.412, 0.279], [8.502, 6.803, 2.03], [4.896, 8.023, 9.947], [3.716, 2.449, 3.483], [8.884, 1.233, 4.034], [5.98, 8.254, 2.552], [8.529, 10.115, 2.595], [8.904, 1.043, 6.894], [1.099, 5.071, 8.446], [0.227, 7.607, 4.286], [3.003, 7.534, 4.288], [3.215, 2.832, 8.5], [2.348, 7.219, 9.668], [10.192, 2.869, 8.404], [5.888, 6.164, 0.979], [7.042, 1.326, 1.873], [10.129, 3.156, 5.42], [7.267, 7.143, 9.754], [4.969, 3.202, 1.254], [3.909, 1.206, 5.927], [7.893, 1.282, 9.853], [9.397, 9.546, 5.177], [3.193, 9.97, 4.799], [1.773, 4.773, 3.321], [1.58, 2.673, 5.565], [7.544, 3.695, 6.392], [5.07, 4.651, 9.553], [2.865, 5.04, 0.594], [0.055, 6.688, 1.384]], "Sn": [[6.673, 6.362, 2.966], [6.028, 7.838, 8.16], [8.273, 3.143, 4.589], [9.599, 5.188, 1.488], [8.135, 2.383, 8.161], [2.701, 0.943, 9.147], [0.512, 3.341, 3.93], [8.975, 8.148, 9.261], [7.089, 0.18, 3.7], [10.231, 10.764, 3.721]], "Zn": [[4.009, 6.677, 0.255], [7.658, 5.694, 6.396], [0.616, 9.874, 8.554], [3.268, 9.01, 9.738], [9.718, 8.424, 1.725], [6.888, 3.218, 1.801]]}}, "run_times": ["melt and quench on the learned potential PET-MAD-S 1.6 (with VASP's single points, to correct its pressure), 6 runs (99 to 102 atoms): 3,700 to 5,558 s each on 16 vCPUs (AMD EPYC, Intel Xeon).", "r²SCAN+rVV10 relaxation in VASP, 6 runs (99 to 102 atoms): 1,090 to 6,045 s each on 16 vCPUs (AMD EPYC, Intel Xeon).", "r²SCAN response to a field in VASP, 4 runs (99 to 102 atoms): 1,454 to 3,269 s each on 16 vCPUs (AMD EPYC, Intel Xeon).", "r²SCAN+rVV10 force constants in VASP, 4 runs (99 to 102 atoms): 1,609 to 2,412 s each on 16 vCPUs (AMD EPYC).", "r²SCAN+rVV10 elastic constants in VASP, 6 runs (99 to 102 atoms): 2,263 to 3,449 s each on 16 vCPUs (AMD EPYC, Intel Xeon).", "HSE06 levels in VASP, 4 runs (99 to 102 atoms): 190 to 364 s each on 16 vCPUs (AMD EPYC, Intel Xeon).", "r²SCAN optical spectrum in VASP, 4 runs (99 to 102 atoms): 1,101 to 1,900 s each on 16 vCPUs (AMD EPYC)."]}